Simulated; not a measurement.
{"formula": "KPrTe4", "space_group": "P4/nbm", "property": "infrared spectrum", "method": {"name": "r²SCAN+rVV10, from the harmonic vibrations at Γ and the Born charges, with the response to a field in r²SCAN", "program": "our DFT code", "known_error": "In our tests of r²SCAN on 200 measured infrared and Raman lines of 41 crystals, half of the frequencies were within 1.6% and nine in ten within 7%, soft ones worst, but no intensity was compared with a measurement; none of those tests used our PAW files with 4f in the core."}, "notes": ["By symmetry, the optical modes are 2A1g + B1g + 2B2g + 5Eg, seen in Raman spectra alone; 3A2u + 4Eu, seen in infrared spectra alone; and A1u + 3A2g + 2B1u + B2u, seen in neither.", "Only a few kinds of bond are examined in naming a mode's motion, so it may also stretch others.", "The lines are at their harmonic, transverse frequencies. Stability away from Γ wasn't calculated. Intensities are areas, averaged over directions and for a mole of the formula as it's written. A relative one has the largest as 100, and is null where symmetry forbids the line. Brackets give the direction of the field that is absorbed. Only the main shares of the kinetic energy are given.", "The values leave out spin–orbit coupling.", "The remaining notes are on the crystal's structure and ground state.", "Pr is calculated as trivalent, with its 4f electrons held in the core, so their moment and levels are left out. Its PAW file is pslibrary's, regenerated with an added f projector that was set by agreement with VASP.", "Without spin–orbit coupling, a narrow gap in r²SCAN+rVV10 of a compound of Sb, Te, Hg or Tl can be too wide as well as too narrow.", "The ground state's values with spin–orbit coupling are our DFT code's without it, plus the changes that VASP finds in r²SCAN, since our DFT code can't add it with our PAW files that hold 4f electrons in the core."], "structure": {"origin_choice": 2, "cell": {"a": 6.946, "c": 8.707}, "sites": [["K", "2a", 0.25, 0.25, 0], ["Pr", "2b", 0.25, 0.25, 0.5], ["Te", "8m", 0.1078, 0.8922, 0.2789]], "relaxed_in": "r²SCAN+rVV10", "starting_structure": "a measured one from the Crystallography Open Database"}, "values": {"infrared_active_lines": 7, "strongest_line_cm-1": 132, "its_intensity_km_per_mol": 404, "total_intensity_km_per_mol": 572, "highest_polar_longitudinal_frequency_cm-1": 174, "lines": [{"frequency_cm-1": 33, "symmetry": "A2g", "relative_intensity": null, "raman_active": false, "kinetic_energy": "Te 74%, Pr 25%", "motion": "turns Te₂ groups"}, {"frequency_cm-1": 52, "symmetry": "Eg", "relative_intensity": null, "raman_active": true, "kinetic_energy": "Te 71%, Pr 23%"}, {"frequency_cm-1": 58, "symmetry": "Eg", "relative_intensity": null, "raman_active": true, "kinetic_energy": "Te 87%", "motion": "shifts Te₂ groups"}, {"frequency_cm-1": 72, "symmetry": "B2g", "relative_intensity": null, "raman_active": true, "kinetic_energy": "Te 100%", "motion": "shifts Te₂ groups"}, {"frequency_cm-1": 74, "symmetry": "B1u", "relative_intensity": null, "raman_active": false, "kinetic_energy": "Te 100%", "motion": "shifts Te₂ groups"}, {"frequency_cm-1": 78, "symmetry": "Eu (⊥ c)", "relative_intensity": 0, "raman_active": false, "kinetic_energy": "Te 81%, K 15%", "motion": "shifts Te₂ groups"}, {"frequency_cm-1": 81, "symmetry": "Eu (⊥ c)", "relative_intensity": 7, "raman_active": false, "kinetic_energy": "Te 83%", "motion": "turns Te₂ groups"}, {"frequency_cm-1": 85, "symmetry": "Eg", "relative_intensity": null, "raman_active": true, "kinetic_energy": "Te 81%, K 15%", "motion": "shifts Te₂ groups"}, {"frequency_cm-1": 87, "symmetry": "A1g", "relative_intensity": null, "raman_active": true, "kinetic_energy": "Te 100%", "motion": "shifts Te₂ groups"}, {"frequency_cm-1": 87, "symmetry": "A1u", "relative_intensity": null, "raman_active": false, "kinetic_energy": "Te 100%", "motion": "turns Te₂ groups"}, {"frequency_cm-1": 95, "symmetry": "Eu (⊥ c)", "relative_intensity": 0, "raman_active": false, "kinetic_energy": "K 62%, Te 26%"}, {"frequency_cm-1": 107, "symmetry": "A2g", "relative_intensity": null, "raman_active": false, "kinetic_energy": "Pr 56%, K 32%", "motion": "stretches Pr–Te"}, {"frequency_cm-1": 108, "symmetry": "B2u", "relative_intensity": null, "raman_active": false, "kinetic_energy": "Te 100%", "motion": "turns Te₂ groups"}, {"frequency_cm-1": 111, "symmetry": "Eg", "relative_intensity": null, "raman_active": true, "kinetic_energy": "K 66%, Te 28%"}, {"frequency_cm-1": 113, "symmetry": "B1g", "relative_intensity": null, "raman_active": true, "kinetic_energy": "Te 100%", "motion": "turns Te₂ groups"}, {"frequency_cm-1": 127, "symmetry": "A2u (∥ c)", "relative_intensity": 33, "raman_active": false, "kinetic_energy": "K 53%, Pr 25%, Te 22%", "motion": "stretches Pr–Te"}, {"frequency_cm-1": 130, "symmetry": "Eg", "relative_intensity": null, "raman_active": true, "kinetic_energy": "Pr 66%, Te 32%", "motion": "stretches Pr–Te"}, {"frequency_cm-1": 132, "symmetry": "Eu (⊥ c)", "relative_intensity": 100, "raman_active": false, "kinetic_energy": "Pr 60%, Te 36%", "motion": "stretches Pr–Te"}, {"frequency_cm-1": 137, "symmetry": "A2g", "relative_intensity": null, "raman_active": false, "kinetic_energy": "K 67%, Pr 19%", "motion": "stretches Pr–Te"}, {"frequency_cm-1": 143, "symmetry": "A2u (∥ c)", "relative_intensity": 1, "raman_active": false, "kinetic_energy": "Pr 41%, K 35%, Te 24%"}, {"frequency_cm-1": 171, "symmetry": "A1g", "relative_intensity": null, "raman_active": true, "kinetic_energy": "Te 100%", "motion": "stretches Te–Te"}, {"frequency_cm-1": 174, "symmetry": "A2u (∥ c)", "relative_intensity": 0, "raman_active": false, "kinetic_energy": "Te 80%", "motion": "stretches Te–Te"}, {"frequency_cm-1": 180, "symmetry": "B1u", "relative_intensity": null, "raman_active": false, "kinetic_energy": "Te 100%", "motion": "stretches Te–Te"}, {"frequency_cm-1": 181, "symmetry": "B2g", "relative_intensity": null, "raman_active": true, "kinetic_energy": "Te 100%", "motion": "stretches Te–Te"}]}, "ground_state": {"method": "r²SCAN+rVV10", "program": "our DFT code", "energy_above_hull_meV_per_atom": 0, "magnetic_order_without_4f_moments": "none"}, "notes_on_the_results": {"notes": ["The Born charges, as means over directions and each element's atoms, are 1.38 for K, 3.04 for Pr and −1.11 for Te. A line's dipole needn't follow from the mean Born charges, since their principal values run from 1.11 to 1.92 for K, from 1.67 to 3.73 for Pr and from −2.33 to 0.05 for Te."]}, "run_times": {"this_property": ["Our DFT code, r²SCAN+rVV10 finite-difference Γ-point phonons with their ground state (12 atoms, 64 k-points): 4.5 min on 16 vCPUs (AMD EPYC).", "Our DFT code, r²SCAN DFPT permittivity and Born charges with their ground state (12 atoms, 64 k-points, 240-point k-mesh for the field's response in a reduced basis): 5.8 min on 16 vCPUs (AMD EPYC).", "Together these used 2.7 vCPU-hours."]}}